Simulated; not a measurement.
{"material": "amorphous SiO₂/largely crystalline HfO₂ with an oxide layer of 75% Dy and 25% Cs", "family": "dipole layers between amorphous silica and largely crystalline hafnia", "design": {"dopant": "Dy", "codopant": "Cs", "share": 25}, "added_cations_1e14_per_cm2": {"Cs": 1.81, "Dy": 5.44}, "method": "Learned potentials made this structure. NEP89 quenched the two films, and PET-MAD relaxed them, and then, with every mass set to 25 u, melted the middle of the stack at 5000 K, held it at 3200 K for 4.5 ps, cooled it to 1400 K in 9 ps and then to 100 K, and relaxed it. r²SCAN in our DFT code at 500 eV (PAW, Γ point, dipole correction) then relaxed it for up to 12 steps, towards 0.12 eV/Å. Atoms tagged 0 stayed where the potentials put them, and those tagged 2 moved as one body. The undoped stacks' and crystalline oxides' values were calculated beforehand in our DFT code, with the same PAW files. A threshold shift is the vacuum step of a blank, which is the same stack with a layer of HfO₂, less this stack's. The learned potential is poor for open 4f shells, so it melted Y in place of Dy, and only the DFT relaxation tells the two apart. There Dy is trivalent, with its 4f electrons held in the core, so their levels are left out of the gap.", "check_against_measurements": "This method missed its check: for six elements, differences between mean shifts were 0.32 V off, where 0.25 was allowed and predicting no change gives 0.44. That supports a large change's direction, and not its size. The other quantities are unchecked. No measured shift was compared for Cs. Measured with Dy alone, in other stacks: about −0.25 V from a 1 nm cap, of which an unknown share reached the interface (Van Elshocht et al., Journal of Vacuum Science and Technology B 27, 209, 2009).", "limits": "There is no silicon channel, gate metal or fixed charge, and the layer was put at the interface by hand. The potentials have no explicit long-range electrostatics. PET-MAD's energies favour large dipoles more than r²SCAN's do, so it probably exaggerates differences between layers. The slab's free faces can set its gap. The melt's height is fixed by an assumed volume for each oxide, which the added thickness mostly repeats.", "note": "This is one small glass. Its step scatters from glass to glass by 0.6 to 1.2 V, depending on the layer, so only the mean of many is a prediction. A state's shares are as our DFT code divides it among the atoms, and another division would give other shares.", "caution": "Some of these results are doubtful; see the notes after them.", "zero_of_the_shifts": "The blank only adds HfO₂ to HfO₂, which should shift nothing, yet its vacuum step lies 0.26 ± 0.05 V from that of the stack with no layer, for an unknown cause. So the zero of these shifts is unsure by about that much, and those from the blank were mostly more negative than the measured ones.", "threshold_shift_of_all_cells_V": {"mean": -0.76, "standard_error": 0.079, "cells": 125, "mean_from_the_stack_with_no_layer": -0.489}, "r2SCAN": {"vacuum_step_hafnia_less_silica_eV": -1.709, "slab_gap_eV": 3.575, "highest_filled_state_shares": {"O": 0.94, "Si": 0.03, "Hf": 0.0, "Dy": 0.02, "Cs": 0.0}, "lowest_empty_state_shares": {"O": 0.39, "Si": 0.0, "Hf": 0.61, "Dy": 0.0, "Cs": 0.0}, "threshold_shift_V": 0.913, "largest_force_left_eV_per_angstrom": 0.115, "dopants": {"Cs": {"effective_coordination_number": 7.37, "oxygen_bond_angstrom": 3.108, "share_of_its_oxygens_on_Si": 0.71, "share_of_its_oxygens_on_Hf": 0.41}, "Dy": {"effective_coordination_number": 4.93, "oxygen_bond_angstrom": 2.241, "share_of_its_oxygens_on_Si": 0.42, "share_of_its_oxygens_on_Hf": 0.65}}, "Si_O_Si_bridges": 42, "oxygens_on_one_Si": 12, "O_O_bonds": 0}, "structure_from_the_learned_potentials": {"cell_angstrom": [10.5, 10.5, 29.0], "elements": "O Si O O Si O O O Si O O O Si Si O O Si O O Si Si Si O O O O O O O Si Si O O Si O Si Si O Si O O O O O O O Si O O Si O Si O Si O Si O O O Si O O O Si O O Si Si O O O O O O Hf O O Hf O Hf O Hf O O Hf O O O O O O Hf O O Hf Hf O O Hf O Hf O O O O O O Hf Hf Hf O Hf O Hf Hf O Hf O O O O Hf O O O Hf Hf O O Hf O O O Hf O O Hf O O O Hf O O O O O O Dy O O Dy Cs Dy Dy O O Cs Dy O O Dy O", "tags": "111010011110011110000000011011011100110100001000111110100110100100001011222122221211212122112121111122112111112221121122112212211222121112221221111111111111111111", "positions_angstrom": [[2.242, 5.771, 12.394], [8.178, 7.862, 15.259], [5.946, 6.13, 8.971], [5.727, 4.44, 7.121], [4.182, 8.593, 13.049], [9.86, 3.636, 5.722], [4.069, 10.345, 7.46], [7.404, 8.153, 10.386], [1.102, 1.965, 11.377], [6.892, 3.876, 9.498], [8.685, 2.865, 14.076], [3.89, 1.062, 5.118], [5.192, 7.603, 5.906], [5.782, 1.257, 10.889], [1.654, 3.48, 11.078], [3.168, 5.884, 9.074], [1.672, 6.621, 9.115], [2.062, 2.992, 5.47], [9.553, 6.292, 5.88], [6.739, 4.906, 8.279], [4.602, 10.347, 5.915], [10.162, 10.208, 6.348], [0.714, 2.523, 7.658], [4.682, 3.587, 5.034], [3.867, 2.398, 7.376], [9.012, 7.669, 13.919], [2.047, 1.16, 12.372], [0.279, 1.008, 5.55], [9.07, 2.468, 9.137], [8.551, 8.701, 9.278], [3.622, 2.554, 5.757], [0.778, 5.843, 10.245], [5.012, 2.039, 12.051], [6.709, 9.031, 11.604], [6.201, 0.14, 6.083], [4.479, 6.776, 8.749], [1.152, 4.948, 11.59], [0.785, 1.288, 9.945], [4.22, 1.172, 8.402], [3.35, 0.202, 9.632], [7.399, 4.626, 5.146], [4.439, 8.884, 5.208], [8.222, 4.952, 7.593], [5.248, 6.187, 5.111], [5.372, 1.707, 9.346], [1.017, 6.368, 7.587], [5.783, 4.693, 5.529], [9.318, 7.638, 8.215], [10.47, 4.612, 12.704], [9.395, 3.364, 12.726], [3.217, 9.057, 11.778], [3.248, 9.119, 10.123], [0.861, 5.942, 15.553], [8.778, 4.847, 6.046], [4.468, 8.089, 9.714], [7.301, 9.563, 6.585], [8.658, 9.953, 5.807], [3.288, 3.344, 19.203], [7.795, 9.777, 12.543], [10.303, 7.266, 6.971], [7.354, 1.634, 10.89], [10.142, 0.188, 7.902], [4.367, 7.405, 7.276], [7.99, 2.945, 10.241], [7.586, 9.566, 8.188], [0.325, 8.695, 6.317], [10.347, 1.604, 8.669], [0.586, 2.57, 6.042], [8.407, 3.866, 11.507], [6.732, 8.081, 6.183], [9.633, 9.286, 10.293], [1.957, 8.204, 9.513], [8.794, 9.5, 21.952], [5.294, 6.777, 22.151], [1.795, 8.251, 23.537], [9.17, 7.922, 16.643], [3.536, 1.855, 23.961], [0.041, 0.414, 22.431], [5.288, 4.247, 21.954], [0.041, 5.663, 22.438], [5.354, 10.463, 18.227], [5.297, 8.25, 23.541], [3.564, 5.538, 20.418], [3.672, 5.816, 16.052], [7.042, 0.413, 22.438], [7.327, 9.314, 15.357], [7.04, 1.852, 23.966], [3.496, 7.454, 13.942], [0.044, 9.546, 23.904], [1.792, 6.776, 22.149], [7.167, 6.674, 15.712], [9.005, 4.378, 19.707], [1.791, 1.527, 22.145], [1.792, 8.239, 17.086], [8.788, 2.999, 23.542], [1.758, 9.32, 19.757], [3.596, 0.17, 20.289], [8.515, 2.572, 18.848], [10.296, 1.404, 18.57], [3.512, 8.254, 19.432], [1.789, 2.998, 23.538], [7.048, 9.546, 23.914], [10.463, 10.165, 14.386], [6.972, 0.196, 20.304], [3.544, 7.107, 23.961], [6.776, 1.121, 16.393], [3.255, 3.785, 14.171], [5.126, 4.397, 19.732], [2.526, 5.64, 14.429], [3.574, 6.971, 17.554], [0.041, 1.852, 23.962], [3.542, 5.663, 22.436], [8.793, 6.777, 22.15], [7.025, 1.24, 18.418], [1.824, 4.598, 19.798], [8.791, 1.53, 22.149], [0.274, 6.771, 17.18], [3.549, 0.706, 16.151], [3.546, 9.549, 23.912], [0.046, 7.104, 23.965], [1.825, 5.91, 18.308], [8.83, 9.24, 19.872], [5.3, 9.497, 21.956], [5.292, 1.526, 22.152], [7.108, 5.112, 20.13], [8.795, 8.25, 23.539], [7.042, 5.662, 22.439], [0.033, 5.482, 20.414], [4.98, 8.297, 16.918], [3.542, 0.413, 22.435], [7.032, 4.295, 23.915], [1.798, 9.498, 21.951], [5.198, 5.793, 18.303], [5.288, 3.001, 23.54], [7.064, 8.224, 19.472], [0.04, 8.265, 19.404], [5.424, 9.957, 15.96], [8.783, 4.249, 21.957], [7.046, 7.103, 23.966], [1.789, 4.248, 21.955], [5.25, 9.283, 19.859], [0.034, 4.295, 23.912], [3.537, 4.298, 23.912], [10.365, 1.254, 16.596], [9.134, 5.585, 18.115], [10.148, 2.039, 12.13], [8.736, 10.489, 18.345], [9.788, 9.09, 12.495], [10.485, 0.198, 20.32], [5.652, 8.093, 12.464], [3.654, 1.414, 18.371], [6.027, 4.045, 15.485], [1.425, 10.193, 16.043], [7.194, 6.698, 17.838], [5.709, 10.158, 10.984], [5.689, 2.679, 18.786], [5.222, 5.123, 11.822], [3.604, 1.723, 13.616], [4.512, 9.904, 14.06], [1.653, 0.301, 18.352], [8.76, 0.85, 15.036], [0.419, 3.179, 19.279]]}, "structure_after_r2SCAN": {"cell_angstrom": [10.5, 10.5, 29.0], "elements": "O Si O O Si O O O Si O O O Si Si O O Si O O Si Si Si O O O O O O O Si Si O O Si O Si Si O Si O O O O O O O Si O O Si O Si O Si O Si O O O Si O O O Si O O Si Si O O O O O O Hf O O Hf O Hf O Hf O O Hf O O O O O O Hf O O Hf Hf O O Hf O Hf O O O O O O Hf Hf Hf O Hf O Hf Hf O Hf O O O O Hf O O O Hf Hf O O Hf O O O Hf O O Hf O O O Hf O O O O O O Dy O O Dy Cs Dy Dy O O Cs Dy O O Dy O", "tags": "111010011110011110000000011011011100110100001000111110100110100100001011222122221211212122112121111122112111112221121122112212211222121112221221111111111111111111", "positions_angstrom": [[2.463, 5.812, 12.112], [8.08, 7.818, 14.853], [5.954, 6.144, 8.969], [5.727, 4.44, 7.121], [4.212, 8.725, 12.852], [9.86, 3.636, 5.722], [4.069, 10.345, 7.46], [7.504, 8.193, 10.408], [1.096, 1.973, 11.416], [6.885, 3.895, 9.508], [8.564, 3.134, 13.867], [3.89, 1.062, 5.118], [5.192, 7.603, 5.906], [5.876, 1.367, 10.823], [1.649, 3.465, 11.012], [3.17, 5.89, 9.066], [1.691, 6.642, 9.072], [2.062, 2.992, 5.47], [9.553, 6.292, 5.88], [6.739, 4.906, 8.279], [4.602, 10.347, 5.915], [10.162, 10.208, 6.348], [0.714, 2.523, 7.658], [4.682, 3.587, 5.034], [3.867, 2.398, 7.376], [8.807, 7.477, 13.48], [2.068, 1.169, 12.382], [0.279, 1.008, 5.55], [9.018, 2.448, 8.995], [8.582, 8.731, 9.228], [3.622, 2.554, 5.757], [0.768, 5.884, 10.19], [5.082, 2.199, 11.923], [6.825, 9.142, 11.576], [6.201, 0.14, 6.083], [4.479, 6.776, 8.749], [1.271, 4.979, 11.473], [0.68, 1.301, 10.013], [4.22, 1.172, 8.402], [3.325, 0.274, 9.59], [7.399, 4.626, 5.146], [4.439, 8.884, 5.208], [8.222, 4.952, 7.593], [5.248, 6.187, 5.111], [5.453, 1.684, 9.263], [1.017, 6.368, 7.587], [5.783, 4.693, 5.529], [9.318, 7.638, 8.215], [10.64, 4.753, 12.674], [9.483, 3.577, 12.645], [3.21, 9.141, 11.629], [3.242, 9.163, 10.0], [0.891, 6.362, 15.166], [8.778, 4.847, 6.046], [4.48, 8.134, 9.66], [7.301, 9.563, 6.585], [8.658, 9.953, 5.807], [3.389, 3.481, 18.69], [7.986, 9.902, 12.436], [10.303, 7.266, 6.971], [7.442, 1.776, 10.937], [10.142, 0.188, 7.902], [4.367, 7.405, 7.276], [8.073, 3.019, 10.157], [7.586, 9.566, 8.188], [0.325, 8.695, 6.317], [10.347, 1.604, 8.669], [0.586, 2.57, 6.042], [8.714, 4.011, 11.257], [6.732, 8.081, 6.183], [9.698, 9.362, 10.16], [1.959, 8.238, 9.419], [8.871, 9.665, 21.301], [5.372, 6.943, 21.5], [1.873, 8.417, 22.886], [9.091, 7.993, 16.194], [3.614, 2.021, 23.31], [0.118, 0.58, 21.78], [5.365, 4.413, 21.304], [0.119, 5.829, 21.787], [5.424, 10.717, 17.641], [5.374, 8.416, 22.891], [3.628, 5.707, 19.771], [3.782, 5.985, 15.664], [7.12, 0.579, 21.787], [7.279, 9.275, 14.922], [7.118, 2.018, 23.315], [3.433, 7.674, 13.761], [0.122, 9.712, 23.253], [1.87, 6.942, 21.498], [7.069, 6.661, 15.344], [9.106, 4.479, 19.105], [1.868, 1.693, 21.494], [1.864, 8.548, 16.895], [8.866, 3.165, 22.891], [1.801, 9.467, 19.0], [3.656, 0.339, 19.625], [8.601, 2.75, 18.143], [10.364, 1.567, 17.846], [3.56, 8.374, 19.026], [1.866, 3.164, 22.887], [7.125, 9.712, 23.263], [10.499, 9.991, 13.939], [7.084, 0.411, 19.656], [3.621, 7.272, 23.31], [6.879, 1.185, 15.762], [3.137, 3.89, 14.04], [5.196, 4.493, 19.165], [2.533, 5.798, 14.164], [3.662, 7.062, 17.216], [0.118, 2.018, 23.311], [3.62, 5.829, 21.785], [8.871, 6.943, 21.499], [7.121, 1.423, 17.783], [1.887, 4.708, 19.201], [8.869, 1.696, 21.498], [0.257, 7.032, 16.858], [3.592, 0.923, 15.642], [3.624, 9.715, 23.262], [0.123, 7.27, 23.314], [1.87, 6.048, 17.757], [8.87, 9.462, 19.234], [5.377, 9.663, 21.305], [5.37, 1.692, 21.501], [7.202, 5.262, 19.5], [8.873, 8.416, 22.888], [7.119, 5.828, 21.788], [0.113, 5.628, 19.784], [5.1, 8.46, 16.755], [3.619, 0.579, 21.784], [7.109, 4.461, 23.265], [1.876, 9.664, 21.3], [5.277, 5.896, 17.792], [5.366, 3.167, 22.89], [7.127, 8.407, 18.963], [0.024, 8.386, 18.786], [5.541, 10.044, 15.57], [8.86, 4.415, 21.307], [7.123, 7.269, 23.316], [1.866, 4.414, 21.304], [5.282, 9.426, 19.19], [0.111, 4.461, 23.261], [3.615, 4.464, 23.262], [10.456, 1.359, 15.882], [9.22, 5.715, 17.573], [10.21, 2.136, 12.296], [8.811, 10.662, 17.665], [9.903, 8.8, 12.242], [10.546, 0.36, 19.643], [5.718, 8.206, 12.376], [3.711, 1.612, 17.766], [6.044, 4.077, 15.208], [1.524, 10.331, 15.453], [7.248, 6.786, 17.463], [5.836, 10.268, 10.955], [5.781, 2.879, 18.09], [5.637, 5.35, 11.868], [3.669, 1.91, 13.491], [4.57, 10.054, 13.763], [1.714, 0.547, 17.706], [8.794, 0.869, 14.268], [0.49, 3.316, 18.643]]}, "notes_on_the_results": {"known_limit": "Where our DFT code holds a lanthanide's 4f shell in the core, it uses pslibrary's PAW files with an added f projector. That projector was set by agreement with VASP, so a repeat in VASP isn't wholly independent. "}, "run_times": ["melt and quench of 2 cells with the learned potential PET-MAD, 64 runs (162 atoms): 1,912 to 5,877 s each on 4 vCPUs (AMD EPYC, Intel Xeon).", "r²SCAN relaxation in our DFT code, 126 runs (162 atoms): 134 to 1,678 s each on 16 vCPUs (AMD EPYC, Intel Xeon).", "HSE06 single point in our DFT code, 4 runs (162 atoms): 499 to 772 s each on 16 vCPUs (AMD EPYC)."]}